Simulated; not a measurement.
{"formula": "CeOs2B2", "space_group": "Fddd", "property": "magnetic ordering temperature, exchange couplings and magnons", "method": {"name": "r²SCAN linear response, with a classical Monte Carlo", "program": "The DFT code and UppASD 6.0.2"}, "notes": ["The spins are turned slightly, with all the electrons free to relax, and the energy is mapped on E = −Σ J e·e over pairs of unit vectors, so a positive J favours parallel spins.", "The response is on a k-mesh of 729 points, with 112 empty bands and a smearing of 0.1 eV.", "The Curie–Weiss temperature is much rougher than an ordering temperature, and can have the wrong sign where couplings compete.", "The remaining notes are on the crystal's structure and ground state.", "r²SCAN leaves the 4f electron of trivalent Ce at the Fermi level, which can make an insulator a metal. A partly filled 4f shell has several states in r²SCAN, and a calculation can end in one that is up to 0.1 eV per atom above the lowest.", "r²SCAN can give a metal moments that are too large, or that the real one lacks, and can choose the wrong order."], "caution": "Some of these results are doubtful; see the notes after them.", "values": {"curie_temperature_K": null}, "structure": {"origin_choice": 2, "cell": {"a": 6.608, "b": 9.008, "c": 10.028}, "sites": [["Ce", "8a", 0.125, 0.125, 0.125], ["Os", "16g", 0.125, 0.125, 0.4872], ["B", "16f", 0.125, 0.4405, 0.125]], "relaxed_in": "r²SCAN", "starting_structure": "a calculated one from the Materials Project"}, "ground_state": {"method": "r²SCAN", "program": "dft", "energy_above_hull_meV_per_atom": 0, "magnetic_order": "ferromagnetic", "kind_of_order_is_decided_in_this_method": false}, "notes_on_the_results": {"notes": ["Because of the f moments of Ce, none of the figures below is given as a value.", "In this calculation it is a metal. Its spins are Ce 0.48 μB, with what they induce around them. Spin–orbit coupling is left out, and the functional describes the f moments of Ce badly, so what follows may be far from the truth.", "The chief couplings in meV, each with the first atom's number of such neighbours: Ce–Ce −0.19 (4 at 3.75 Å), +0.41 (4 at 5.59 Å), +0.81 (4 at 6.00 Å), +0.01 (4 at 6.00 Å), +0.52 (2 at 6.61 Å), +0.21 (4 at 6.74 Å), −0.10 (4 at 7.39 Å). They are chosen by strength, number and nearness, and the strongest left out is Ce–Ce +0.13 (2 at 9.01 Å).", "All of one atom's couplings add up to: Ce +6.94 meV. The model fades them out between 7 and 14 Å, and each sum is of the faded ones, though the chief couplings are given whole.", "In the model this order is stable against every small turn, so no spiral, canting or other order lies lower.", "In a classical Monte Carlo (UppASD) it orders at 23 K, against 27 K in mean field. Moments this small change their size as they turn, which the model leaves out, so the temperatures may be wrong by a factor of two or more. The Curie–Weiss temperature is +27 K.", "Magnons, by UppASD's linear spin-wave theory without anisotropy: their band is 47 meV wide, and the stiffness D of ħω = Dq² is 210 meV Å², the geometric mean of three principal values that run from 150 to 380. That is an exchange stiffness A of 0.54 pJ/m. The higher magnons would be broadened by the electrons' spin flips.", "The remaining notes are on the crystal's structure and ground state.", "The magnetic order is undecided, since the lowest states are too close to rank with confidence."]}, "run_times": {"this_property": ["r²SCAN single point (10 atoms, 105 k-points, spin-polarised, light settings): 34 s on 4 vCPUs (AMD EPYC).", "r²SCAN single point with exchange couplings (10 atoms, 9×9×9 k-mesh, spin-polarised): 17 min on 16 vCPUs (AMD EPYC).", "UppASD, classical Heisenberg Monte Carlo temperature scan with the model's ground state and spin waves (2 spins and 148 couplings per cell, supercells of some thousands of spins): 22 s on 16 vCPUs (AMD EPYC).", "Together these used 4.7 vCPU-hours."]}}